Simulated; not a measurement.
{"formula": "Rh2TiS4", "space_group": "C2/m", "property": "magnetic moments under pressure", "method": {"name": "r²SCAN, from cells of slightly less and more volume with the shape and atoms relaxed, at 0 K", "program": "dft", "known_error": "In our tests of r²SCAN on three strongly magnetic metals, the net moment's fall with pressure was within 12% of the measured one in two of them, but three times too small in YFe₂, and in 29 crystals whose d ln m/d ln V was 1 or more, another meta-GGA found no magnetic order in half, and typically differed by a factor of two in the rest."}, "notes": ["The remaining notes are on the crystal's structure and ground state.", "r²SCAN can give a metal moments that are too large, or that the real one lacks, and can choose the wrong order."], "caution": "The crystal's structure or ground state is in some doubt; see the notes after the results.", "structure": {"cell": {"a": 12.587, "b": 3.484, "c": 6.194, "beta": 118.93}, "sites": [["Rh", "4i", 0.2606, 0, 0.2502], ["Ti", "2a", 0, 0, 0], ["S", "4i", 0.1353, 0, 0.8172], ["S", "4i", 0.3658, 0, 0.7008]], "relaxed_in": "r²SCAN", "starting_structure": "a calculated one from the Alexandria database"}, "values": {"log_moment_slope_with_log_volume": 1.91, "hydrostatic_bulk_modulus_GPa": 102}, "ground_state": {"method": "r²SCAN", "program": "dft", "energy_above_hull_meV_per_atom": 75, "magnetic_order": "antiferromagnetic"}, "notes_on_the_results": {"notes": ["With 2% less and more volume (steps of 0.02 in ln V), and the shape and atoms relaxed, in the same magnetic order, the pressure changes by +2.12 and −1.94 GPa, which is a bulk modulus of 102 GPa. Each 1% of volume changes a by 0.35%, b by 0.26% and c by 0.27%, and the angles too.", "The integral of the spin density's size, which is 0.22 μB per atom, changes by −3.99% when squeezed and by +3.66% when stretched, so d ln m/d ln V is 1.91.", "The remaining notes are on the crystal's structure and ground state.", "The ground state's bands, in r²SCAN, touch or overlap only slightly, and that functional can close a real gap."]}, "run_times": {"this_property": ["r²SCAN relaxation in a fixed cell, 7 runs (14 atoms, 360 k-points, spin-polarised): from 23 s (5 steps) to 1.9 min (4 steps) on 16 vCPUs, summing to 5.3 min."]}}